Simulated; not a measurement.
{"formula": "Sc3Ag4Zn4", "space_group": "Immm", "property": "electric field gradients and quadrupole couplings", "method": {"name": "r²SCAN", "program": "dft", "known_error": "In our tests on 74 crystals, 83 quadrupole couplings of various elements lay typically 10% from the measured ones, and within 25% four times in five, though small ones can be far off."}, "notes": ["The gradients are for atoms at rest. Vzz is the tensor's principal value of largest size. A coupling is the size of eQVzz/h, for the isotope's tabulated quadrupole moment Q (Stone, IAEA, INDC(NDS)-0833, 2021). A site's number counts its element's sites in the structure's order."], "caution": "Some of these results are doubtful; see the notes after them.", "values": {"sites": {"Sc1": {"Vzz_1e21_V_per_m2": -1.39, "asymmetry": 0.58, "Vzz_axis": "along a (towards a neighbouring Sc)", "isotope": "45Sc", "quadrupole_coupling_size_MHz": 7.37, "highest_NQR_line_MHz": 1.52}, "Sc2": {"Vzz_1e21_V_per_m2": -1.56, "asymmetry": 0.22, "Vzz_axis": "along a (towards a neighbouring Sc)", "isotope": "45Sc", "quadrupole_coupling_size_MHz": 8.29, "highest_NQR_line_MHz": 1.77}, "Ag1": {"Vzz_1e21_V_per_m2": 3.83, "asymmetry": 0.11}, "Ag2": {"Vzz_1e21_V_per_m2": 13.2, "asymmetry": 0.21}, "Zn1": {"Vzz_1e21_V_per_m2": 8.53, "asymmetry": 0.11, "isotope": "67Zn", "quadrupole_coupling_size_MHz": 25.2, "highest_NQR_line_MHz": 7.53}, "Zn2": {"Vzz_1e21_V_per_m2": 6.41, "asymmetry": 0.09, "isotope": "67Zn", "quadrupole_coupling_size_MHz": 18.9, "highest_NQR_line_MHz": 5.66}}}, "structure": {"cell": {"a": 3.117, "b": 4.507, "c": 27.8}, "sites": [["Sc", "2a", 0, 0, 0], ["Sc", "4j", 0.5, 0, 0.362], ["Ag", "4i", 0, 0, 0.2669], ["Ag", "4j", 0.5, 0, 0.0914], ["Zn", "4i", 0, 0, 0.4553], ["Zn", "4j", 0.5, 0, 0.1842]], "relaxed_in": "r²SCAN", "starting_structure": "a calculated one from the Alexandria database"}, "ground_state": {"method": "r²SCAN", "program": "dft", "energy_above_hull_meV_per_atom": 74, "magnetic_order": "none"}, "notes_on_the_results": {"notes": ["At Ag1, Ag2, Zn1 and Zn2, a coarser mesh of k-points may change the gradient by up to a quarter, or by 0.04 × 10²¹ V/m² where it is small."]}, "run_times": {"this_property": ["r²SCAN single point with electric field gradients (11 atoms, 960 k-points): 42 s on 16 vCPUs (Intel Xeon).", "r²SCAN single point with electric field gradients (11 atoms, 480 k-points): 69 s on 4 vCPUs (Intel Xeon).", "Together these used 16 vCPU-minutes."]}}